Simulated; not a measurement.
{"formula": "Ba3Pt3Zn2", "space_group": "Cmcm", "property": "Bader charges", "method": {"name": "r²SCAN, with Bader's analysis of the density", "program": "our DFT code", "known_error": "In our tests on over 100 crystals, our DFT code's and VASP's mean charges of an element differed by 0.01 e in the median, and by about 0.3 e at most, in perchlorates, where our DFT code's match a calculation with all the electrons."}, "notes": ["Sites are numbered by element in the order of the structure's list, and are given only where an element's atoms differ by 0.05 e or more.", "A Bader charge is not an oxidation state: in a salt it's usually smaller, and in an alloy it also counts how the atoms share the space.", "Our own script averages the atoms' charges, and gives any maximum of the density on a bond between two like atoms of a non-metal or metalloid to those atoms.", "Electrons between the atoms, as in an electride, count as an atom's unless the density has a maximum there.", "The values leave out spin–orbit coupling."], "structure": {"cell": {"a": 4.51, "b": 11.849, "c": 16.288}, "sites": [["Ba", "4c", 0, 0.0739, 0.25], ["Ba", "8f", 0, 0.3642, 0.0954], ["Pt", "4c", 0, 0.7639, 0.25], ["Pt", "8f", 0, 0.0884, 0.0543], ["Zn", "8f", 0, 0.3449, 0.6117]], "relaxed_in": "r²SCAN", "starting_structure": "a calculated one from the Alexandria database"}, "values": {"mean_charges_e": {"Ba": 1.24, "Pt": -1.29, "Zn": 0.07}, "charges_of_unlike_sites_e": {"Ba1": 1.18, "Ba2": 1.27, "Pt1": -1.47, "Pt2": -1.2}, "mean_basin_volumes_Å3": {"Ba": 27.7, "Pt": 32.4, "Zn": 18.6}}, "ground_state": {"method": "r²SCAN", "program": "our DFT code", "energy_above_hull_meV_per_atom": 54, "magnetic_order": "none"}, "run_times": {"this_property": ["Our DFT code, r²SCAN single point with Bader charges (16 atoms, 216 k-points): 52 s on 16 vCPUs (Intel Xeon)."]}}